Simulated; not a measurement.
{"formula": "MnTi4N5", "space_group": "I4/m", "property": "magnetic ground state among collinear orders", "method": {"name": "r²SCAN", "program": "dft", "known_error": "On metals of V to Ni other than oxides and halides in our tests, it told rightly whether a magnet has a net moment or is an antiferromagnet in 82 of 96, made strong magnets' net moments 14% too large on average, and gave moments to 13 of 22 that have no magnetic order. Its competing phases and elements may have used any of our builds. Put on one zero, their energies agreed within 0.13 meV per atom in nine of ten, but about one magnetic run in fifty ended in another state."}, "notes": ["The moments are spins alone, and a site's is that within a sphere whose radius is about 0.4 of its atom's shortest bond.", "A label such as N2 counts that element's sites, in the structure's order.", "Plain r²SCAN's moments in the antiferromagnetic metals that we tested were about right where the measured ones are large, but 1 to 2 μB too high where those are about 2 μB or less. Plain r²SCAN also gives moments, small or large, to many metals that have no magnetic order."], "caution": "Some of these results are doubtful; see the notes after them.", "structure": {"cell": {"a": 6.726, "c": 4.213}, "sites": [["Mn", "2a", 0, 0, 0], ["Ti", "8h", 0.1995, 0.3937, 0], ["N", "2b", 0, 0, 0.5], ["N", "8h", 0.1001, 0.6947, 0]], "relaxed_in": "r²SCAN", "starting_structure": "a calculated one from the Alexandria database"}, "values": {"magnetic_order": "antiferromagnetic", "kind_of_order_is_decided_in_this_method": true, "net_moment_μB_per_formula_unit": 0.0, "site_moments_μB": {"Mn": [3.54, -3.54], "Ti": [0.05, -0.05, 0.02, -0.02], "N2": [0.04, -0.04]}, "list_of_orders": [{"order": "the ground state's order (spins opposed in none of the Mn–Mn pairs at 4.21 Å, half at 5.20 Å and all at 6.73 Å)", "energy_meV_per_magnetic_atom": -38}, {"order": "spins opposed in none of the Mn–Mn pairs at 4.21 Å, 3/4 at 5.20 Å and half at 6.73 Å", "energy_meV_per_magnetic_atom": -30}, {"order": "spins opposed in none of the Mn–Mn pairs at 4.21 Å, all at 5.20 Å and none at 6.73 Å", "energy_meV_per_magnetic_atom": -28}, {"order": "spins opposed in none of the Mn–Mn pairs at 4.21 Å, half at 5.20 Å and half at 6.73 Å", "energy_meV_per_magnetic_atom": -26}, {"order": "parallel spins", "energy_meV_per_magnetic_atom": 0}, {"order": "spins opposed in all of the Mn–Mn pairs at 4.21 Å, half at 5.20 Å and all at 6.73 Å", "energy_meV_per_magnetic_atom": 49}]}, "ground_state": {"method": "r²SCAN", "program": "dft", "energy_above_hull_meV_per_atom": 21}, "notes_on_the_results": {"notes": ["By their coarse meshes of k-points, the list's energies can be several meV off.", "Spins are parallel out to 4.21 Å, and opposed in half of the Mn–Mn pairs at 5.20 Å and in all at 6.73 Å. The spins form alternating (110) layers, 4.8 Å apart. The pairs that N bridges at over 140° are Mn–N–Mn at 4.21 Å (180°), all parallel.", "This is the lowest state found from 12 collinear starts. The list's distances and energies, per Mn, are from rougher runs with fewer k-points, on the structure relaxed from parallel spins. With the two compared states relaxed and with the full k-points, this state lies 35 meV per Mn below parallel spins. The list leaves out further states, from +69 up."]}}